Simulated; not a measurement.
{"formula": "CdZnGe2P4", "space_group": "I-4", "property": "point defect", "of": {"defect": "Ge on Zn's site"}, "method": {"name": "HSE06 supercell at one k-point, with the atoms held where r²SCAN left them after a search in PBEsol, and corrected for its size", "program": "VASP 6.6.1, with our DFT code for the band gap and the permittivities, and pydefect 0.10.1 for the correction", "known_error": "This sort of defect wasn't checked systematically, but donors' levels deeper than 0.1 eV were 0.3 eV from measured ones on average, and anion vacancies' 0.5 eV."}, "notes": ["Charges from +2 to −2 were calculated, in a supercell of 48 atoms whose images lie 10.4 Å apart. There, at one mean-value k-point, away from Γ, VASP relaxed 19 defect structures with PBEsol, and then, with r²SCAN, the best at each charge that the defect held. A relaxation stops, often at its first step in the second functional, once it is predicted to gain under 4 meV more in the first or 8 meV in the second, and that gain is counted. One that runs out of steps may have up to 50 meV left. The size correction (after Kumagai and Oba) uses a static permittivity of 12.8 to 12.9 by axis.", "Only the nearest neighbours are listed, so longer bonds may be left out.", "The remaining notes are on the crystal's structure and ground state.", "The gap in r²SCAN is typically 20 to 30% too narrow, by our tests."], "structure": {"cell": {"a": 5.594, "c": 10.817}, "sites": [["Cd", "2a", 0, 0, 0], ["Zn", "2c", 0, 0.5, 0.25], ["Ge", "2b", 0, 0, 0.5], ["Ge", "2d", 0, 0.5, 0.75], ["P", "8g", 0.2311, 0.2379, 0.6302]], "relaxed_in": "r²SCAN", "starting_structure": "a calculated one from the Open Quantum Materials Database"}, "values": {"host_band_gap_eV": 1.84, "stable_charges": [2, 1, 0], "transition_levels": [{"charges": "+2/+1", "above_valence_band_eV": 1.01, "below_conduction_band_eV": 0.84}, {"charges": "+1/0", "above_valence_band_eV": 1.25, "below_conduction_band_eV": 0.59}]}, "ground_state": {"method": "r²SCAN", "program": "our DFT code", "energy_above_hull_meV_per_atom": 12, "magnetic_order": "none"}, "notes_on_the_results": {"notes": ["VASP then ran HSE06 on five of the defect's structures and on the perfect cell, with the atoms held. Those are the states that were stable in r²SCAN or might become so, and the hybrid hasn't tested any other charge. The valence-band top is the perfect cell's highest level, moved by r²SCAN's step from its k-point to the true top, and the gap of 1.8 eV is HSE06's by our DFT code.", "As the Fermi level rises through the gap, the defect's charge goes from +2 to +1, then 0. (+2/+1) lies 1.01 eV above the valence-band top and 0.84 eV below the conduction-band bottom. (+1/0) lies 1.25 eV above the valence-band top and 0.59 eV below the conduction-band bottom. No negative state was found to be stable in the gap (though the crossing (0/−1) lies only 0.20 eV inside the conduction band).", "Counting from the valence-band top, the study from r²SCAN's energies, in the same gap, has (+2/+1) at 0.90 eV; (+1/0) at 1.20 eV.", "At a charge of +2, it has 4 P at 2.39 Å, where Zn had 4 P at 2.39 Å. At a charge of +1, with one unpaired electron and 56% of the atoms' spin on one Ge and two P, it has 4 P at 2.43 Å, where Zn had 4 P at 2.39 Å. At a charge of 0, it has 4 P at 2.42 to 2.50 Å, where Zn had 4 P at 2.39 Å, and lies 0.3 Å off the site."]}, "run_times": {"this_property": ["Our DFT code, r²SCAN single point (8 atoms, 4×4×4 k-mesh): 5 s on 4 vCPUs (Intel Xeon 6975P-C).", "Our DFT code, HSE06 single point with band energies (8 atoms, 5×5×5 k-mesh, bands at 2 k-points): 71 s on 16 vCPUs (AMD EPYC).", "Our DFT code, r²SCAN single point with band energies (8 atoms, 128 k-points, bands at 4 k-points): 6 s on 4 vCPUs (AMD EPYC).", "Our DFT code, r²SCAN DFPT Γ-point phonons, permittivity and Born charges with their ground state (8 atoms, 128 k-points, 9×9×9 k-mesh for the density and further k-points of its own for the field's response): 1.7 min on 16 vCPUs (AMD EPYC).", "pydefect, finite-size charge corrections, 22 runs: 2 to 4 s each on 4 vCPUs (AMD EPYC), summing to 58 s.", "Its runs, timed or not, include those on the perfect crystal, and the semilocal search for the defect's structures."]}}